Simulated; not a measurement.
{"formula": "Ni3P", "space_group": "I-4", "property": "vacancy", "of": {"defect": "P vacancy", "charge": 0}, "method": {"name": "r²SCAN supercell, relaxed in a fixed cell", "program": "dft", "known_error": "In 25 pure metals the vacancy's energy was 0.3 eV from the measured one on average and up to 1.1 eV off; no alloy or metallic compound was checked, and of magnetic compounds only two oxides, whose O vacancies were 0.3 and 0.9 eV too high."}, "notes": ["It is in a supercell of 96 atoms that repeats every 9.9 Å.", "In the compound the chemical potential of P is at most its element's, and wherever it is lower, the vacancy costs less by as much."], "structure": {"cell": {"a": 8.866, "c": 4.328}, "sites": [["Ni", "8g", 0.0327, 0.1344, 0.2264], ["Ni", "8g", 0.0768, 0.6118, 0.0084], ["Ni", "8g", 0.1675, 0.7204, 0.4953], ["P", "8g", 0.0487, 0.2149, 0.7309]], "relaxed_in": "r²SCAN", "starting_structure": "a measured one from the Crystallography Open Database"}, "values": {"formation_energy_with_its_atom_put_in_its_element_eV": 3.11, "the_same_with_no_atom_moved_eV": 3.37, "element_as": "black P (space group Cmce; measured enthalpies usually start from red P or else from white P, which lies higher)", "change_of_net_moment_muB": 0.0}, "ground_state": {"method": "r²SCAN", "program": "dft", "energy_above_hull_meV_per_atom": 0, "magnetic_order": "none"}, "notes_on_the_results": {"notes": ["Relaxing moves the nearest atoms: 9 Ni by up to 0.17 Å inwards.", "A learned potential (PET-OMat) gave DFT its first guess, and found no other low minimum by pushing the atoms around this vacancy."]}, "run_times": {"this_property": ["The learned potential PET-OMat, relaxations of a supercell with a vacancy (95 atoms, 1 defect position): 45 s on 16 vCPUs (AMD EPYC).", "r²SCAN relaxation in a fixed cell, 2 runs (18 k-points): 2.8 min (95 atoms, 4 steps) and 3.0 min (96 atoms, 5 steps) on 16 vCPUs (AMD EPYC).", "r²SCAN single point, 5 runs: from 79 s (16 atoms, 1,050 k-points) to 17 min (95 atoms, 175 k-points) on 16 vCPUs (AMD EPYC), summing to 33 min.", "r²SCAN single point (16 atoms, 108 k-points): 25 s on 4 vCPUs (AMD EPYC 9R45).", "Together these used 10 vCPU-hours.", "Its runs, timed or not, include those on the perfect crystal, but not any shared ones behind its element's energy."]}}